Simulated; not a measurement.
{"series": "on bare Co(0001): SiH₃L dissociates at its bond to L", "what_changes": "the ligand L", "about": "These values are gathered from the members' own records, and the series may have further members that aren't given here. A pair of members is compared in the methods that have both. The methods disagree on it if two put it in opposite orders, each by more than any stated margin, and it's otherwise too close to tell if one is within that margin. Signs are counted likewise. A percentage is null where the mean size is within the margin. Agreement between methods doesn't show that they're right.", "quantities": [{"quantity": "the reaction energy, in eV", "methods_and_checks": ["Plane-wave PAW DFT on slabs in the DFT code, with no zero-point terms. A learned potential proposed the structures, r²SCAN+rVV10 converged them, and any other method is a single point on those. This sort of step missed our check against measurements. Against 10 barriers from the gas to the dissociation of H₂, CH₄ and NH₃ on elemental metals, derived from experiments, r²SCAN+rVV10 was off by 0.34 eV on average (55% of their mean size), and too low in 9. Of 24 differences over 0.3 eV between those cases, r²SCAN+rVV10 had the right sign in 24, and was off by 0.26 eV (35%) on average. Most of the references are for a rigid face, where ours relaxes. That of H₂ on Ru is on the way in from the gas, where ours is a later saddle. No precursor was checked. The methods' agreement is therefore also counted without them."], "members": [{"member": "NiPr₂", "note": "Its own record lists a doubt.", "r²SCAN+rVV10": -2.21, "rev-vdW-DF2": -1.91, "RPBE": 0.21}, {"member": "SiH₃", "note": "Its own record lists a doubt. In its adsorbed state a bond of the gas is already over 20% longer.", "r²SCAN+rVV10": -3.43, "rev-vdW-DF2": -3.22, "RPBE": -1.84}], "agreement": {"margin": 0.03, "rev-vdW-DF2 against r²SCAN+rVV10": {"on_each_member's_sign": {"agree": 2, "disagree": 0}, "on_each_pair's_order": {"agree": 1, "disagree": 0}, "mean_difference": 0.255, "mean_absolute_difference_as_percent_of_the_mean_size": 9.0, "mean_absolute_difference_in_changes_between_members_as_percent_of_their_mean_size": 7.4}, "RPBE against r²SCAN+rVV10": {"on_each_member's_sign": {"agree": 1, "disagree": 1}, "on_each_pair's_order": {"agree": 1, "disagree": 0}, "mean_difference": 2.0, "mean_absolute_difference_as_percent_of_the_mean_size": 71.1, "mean_absolute_difference_in_changes_between_members_as_percent_of_their_mean_size": 68.0}}}]}